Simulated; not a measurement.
{"formula": "Cs5N2I4", "space_group": "P2/m", "property": "electric field gradients and quadrupole couplings", "method": {"name": "r²SCAN+rVV10", "program": "dft", "known_error": "In our tests on 74 crystals, none a known magnet or with a U, 83 quadrupole couplings lay typically 10% from the measured ones, but small ones can be far off, and in four salts with nearly degenerate d orbitals Fe's Mössbauer splittings were mostly 1.6 to 3 times too large."}, "notes": ["The gradients are for atoms at rest. Vzz is the tensor's principal value of largest size. A coupling is the size of eQVzz/h, for the isotope's tabulated quadrupole moment Q (Stone, IAEA, INDC(NDS)-0833, 2021). A site's number counts its element's sites in the structure's order.", "Spin–orbit coupling is left out, which can move the gradients at and beside I. In our tests it moved some heavy elements' by next to nothing, and Bi's in Bi₂Se₃ by over half.", "The gradients are those of the magnetic state, whose order, uneven filling of the orbitals or slight distortion can give a site a gradient or an asymmetry that the structure's symmetry forbids. Where it makes a site's atoms differ, the largest is given. An NQR line leaves out the hyperfine field of that order, which would split it.", "The remaining notes are on the crystal's structure and ground state.", "r²SCAN+rVV10 can choose the wrong magnetic order, or give one to a crystal that really has none."], "caution": "The crystal's structure or ground state is in some doubt; see the notes after the results.", "values": {"sites": {"Cs1": {"Vzz_1e21_V_per_m2": 1.8, "asymmetry": 0.36, "isotope": "133Cs", "quadrupole_coupling_size_MHz": 0.149, "highest_NQR_line_MHz": 0.032}, "Cs2": {"Vzz_1e21_V_per_m2": 5.11, "asymmetry": 0.75, "isotope": "133Cs", "quadrupole_coupling_size_MHz": 0.424, "highest_NQR_line_MHz": 0.085}, "Cs3": {"Vzz_1e21_V_per_m2": -5.34, "asymmetry": 0.49, "isotope": "133Cs", "quadrupole_coupling_size_MHz": 0.443, "highest_NQR_line_MHz": 0.093}, "N": {"Vzz_1e21_V_per_m2": 9.57, "asymmetry": 0.12, "isotope": "14N", "quadrupole_coupling_size_MHz": 4.73, "highest_NQR_line_MHz": 3.69}, "I1": {"Vzz_1e21_V_per_m2": 1.51, "asymmetry": 0.29, "Vzz_axis": "at 89° to its shortest bond (to Cs)", "isotope": "127I", "quadrupole_coupling_size_MHz": 25.2, "highest_NQR_line_MHz": 7.44}, "I2": {"Vzz_1e21_V_per_m2": 1.18, "asymmetry": 0.38, "Vzz_axis": "at 56° to its shortest bond (to Cs)", "isotope": "127I", "quadrupole_coupling_size_MHz": 19.7, "highest_NQR_line_MHz": 5.74}}}, "structure": {"cell": {"a": 9.97, "b": 4.62, "c": 10.325, "beta": 91.71}, "sites": [["Cs", "1a", 0, 0, 0], ["Cs", "2m", 0.2004, 0, 0.4069], ["Cs", "2m", 0.3907, 0, 0.8263], ["N", "2m", 0.4834, 0, 0.5535], ["I", "2n", 0.105, 0.5, 0.7021], ["I", "2n", 0.2996, 0.5, 0.1173]], "relaxed_in": "r²SCAN+rVV10", "starting_structure": "a calculated one from the Alexandria database"}, "ground_state": {"method": "r²SCAN+rVV10", "program": "dft", "energy_above_hull_meV_per_atom": 32, "magnetic_order": "ferromagnetic", "kind_of_order_is_decided_in_this_method": false}, "notes_on_the_results": {"notes": ["By Löwdin's projections, I1's p orbital along the axis of Vzz holds 1.79 electrons, and the two across it 1.79 each on average; I2's p orbital along the axis of Vzz holds 1.79 electrons, and the two across it 1.78 each on average. These counts move charge from anions to cations, so they compare only between sites with like neighbours, and to about 0.03 electron. In our tests an imbalance of under 0.2 electron followed the gradient poorly.", "The remaining notes are on the crystal's structure and ground state.", "The magnetic order is undecided, since a rougher run with opposed spins, which are slight within the atomic spheres, ended near or below parallel spins and wasn't followed up.", "Where a spin is spread over several atoms, as here, the gap in r²SCAN+rVV10 was typically about half of HSE06's in our tests."]}, "run_times": {"this_property": ["r²SCAN+rVV10 single point with electric field gradients (11 atoms, 84 k-points, spin-polarised): 68 s on 16 vCPUs (Intel Xeon).", "r²SCAN+rVV10 single point (11 atoms, 84 k-points, spin-polarised): 43 s on 16 vCPUs (Intel Xeon).", "Together these used 30 vCPU-minutes."]}}